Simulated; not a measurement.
{"formula": "K7US6", "space_group": "R3", "property": "relaxed structure and formation energy", "method": {"name": "r²SCAN+rVV10", "program": "dft", "known_error": "On compounds of Pa to Cm in our tests, with or without rVV10, it missed over 50 measured formation enthalpies by 0.07 to 0.08 eV per atom and 147 volumes by 2.2% on average. Its competing phases and elements may have used any of our builds. Put on one zero, their energies agreed within 0.13 meV per atom in nine of ten, but about one magnetic run in fifty ended in another state."}, "notes": ["A learned potential took the relaxation's first steps, and DFT finished it. No distortion of lower symmetry was looked for, except any that an order of spins or orbitals brings, so the crystal may be unstable against one.", "The values with spin–orbit coupling rest on a further run, with no atom moved and the spins started along c. All the others leave it out. With Pa to Cm we haven't tested the coupling's effect on the formation energy against measurement, and it can differ much between functionals and between programs.", "The hull is built from a list of measured and predicted phases of these elements, in the same method. Most of those were relaxed by a learned potential and then loosely by DFT, which in a few left the potential's cell as it was.", "In our tests the cohesive energies of Th to Cm missed by up to 1 eV per atom.", "A label such as K1 counts that element's sites, in the structure's order.", "The formation energy is relative to bcc K, α-U and orthorhombic S₈.", "Our list of phases has no other structure of this formula, so none was compared.", "A partly filled 5f shell has several states in r²SCAN, and a calculation can end in one that is up to 0.1 eV per atom above the lowest, with another gap and another ranking of the magnetic orders.", "The moments on uranium are the spins alone, without the orbital moment, which opposes the spin and is usually as large or larger. The real moments on uranium, and their order, may be quite different, or they may vanish.", "Uranium has no stable isotope, so this crystal is radioactive.", "Its gap is called direct or indirect in the zone of the magnetic cell, which is twice as large as the crystal's primitive cell and folds its bands. r²SCAN puts the filled 5f levels of uranium too high and the empty ones too low, so the real gap may be much wider than r²SCAN's.", "With spin–orbit coupling a gap in r²SCAN+rVV10 is usually too narrow, so it needn't be nearer the real one than the gap without.", "r²SCAN+rVV10 can choose the wrong magnetic order, or give one to a crystal that really has none."], "caution": "Some of these results are doubtful; see the notes after them.", "values": {"formation_energy_eV_per_atom": -1.426, "energy_above_hull_meV_per_atom": 53, "cohesive_energy_eV_per_atom": 3.64, "band_gap_eV": 1.42, "gap_is_direct": true, "least_direct_gap_eV": 1.42, "density_g_per_cm3": 2.75, "volume_Å3_per_atom": 30.38, "magnetic_order": "antiferromagnetic", "kind_of_order_is_decided_in_this_method": false, "net_moment_μB_per_formula_unit": 0.0, "formation_energy_with_spin_orbit_eV_per_atom": -1.433, "band_gap_with_spin_orbit_eV": 1.21, "dimensions_of_bonding": 3, "is_polar": true, "nearest_neighbours_Å": {"U–S": 2.66, "K–S": 3.02}, "neighbours": {"K1": "6 S (3 at 3.25 and 3 at 3.66 Å) and 6 K (3 at 3.48 and 3 at 3.59 Å)", "K2": "5 S (4 at 3.02 to 3.14 and 1 at 3.60 Å) and 1 K at 3.48 Å", "K3": "5 S at 3.02 to 3.55 Å", "U": "6 S (3 at 2.66 and 3 at 2.71 Å) [US₆ octahedron, angles 81 to 95°]", "S1": "1 U at 2.66 Å and 6 K at 3.02 to 3.66 Å", "S2": "1 U at 2.71 Å and 6 K at 3.02 to 3.60 Å"}, "shortest_distances_of_other_pairs_Å": {"K–U": 3.9}, "lowest_mixture_of_other_formulas": [{"formula": "K3US4", "space_group": "P2/c", "share_of_atoms": 0.571, "formation_energy_eV_per_atom": -1.636, "structure_is_from": "Alexandria"}, {"formula": "K2S", "space_group": "Fm-3m", "share_of_atoms": 0.429, "formation_energy_eV_per_atom": -1.27, "structure_is_from": "the Materials Project"}], "energy_above_that_mixture_meV_per_atom": 53}, "structure": {"cell": {"a": 8.683, "c": 19.547}, "sites": [["K", "3a", 0, 0, 0], ["K", "9b", 0.0043, 0.3956, 0.4452], ["K", "9b", 0.0218, 0.7539, 0.5791], ["U", "3a", 0, 0, 0.3432], ["S", "9b", 0.0025, 0.7429, 0.4162], ["S", "9b", 0.089, 0.3826, 0.9378]], "relaxed_in": "r²SCAN+rVV10", "before_relaxation": {"source": "a calculated one from the Alexandria database", "space_group": "R3", "cell": {"a": 8.763, "c": 20.007}, "sites": [["K", "3a", 0, 0, 0], ["K", "9b", 0.0039, 0.3947, 0.4491], ["K", "9b", 0.0191, 0.7502, 0.5804], ["U", "3a", 0, 0, 0.3466], ["S", "9b", 0.0028, 0.7453, 0.4186], ["S", "9b", 0.0901, 0.3841, 0.9416]]}}, "notes_on_the_results": {"notes": ["The magnetic order is undecided, since the lowest states are too close to rank with confidence. The spins lie 8.2 Å or more apart and hardly couple, so they would be paramagnetic at all but the lowest temperatures."]}, "run_times": {"relaxation_and_ground_state": ["The learned potential PET-OMat, first guess at the structure, which DFT may not use (14 atoms): 7 s on 4 vCPUs (AMD EPYC).", "r²SCAN+rVV10 single point, 4 runs (14 atoms): from 15 s (16 k-points, light settings) to 25 s (3×3×3 k-mesh, spin-polarised) on 4 vCPUs (Intel Xeon), summing to 77 s.", "r²SCAN+rVV10 single point, 6 runs (spin-polarised): from 11 s (28 atoms, 16 k-points, light settings) to 2.8 min (28 atoms, 64 k-points) on 16 vCPUs (Intel Xeon), summing to 4.8 min.", "r²SCAN+rVV10 relaxation (14 atoms, 3×3×3 k-mesh, spin-polarised, 8 steps): 2.4 min on 16 vCPUs (Intel Xeon).", "r²SCAN+rVV10 single point with band energies, 3 runs (28 atoms, spin-polarised): from 56 s (8 k-points, bands at 10 k-points) to 4.7 min (64 k-points, bands at 82 k-points) on 16 vCPUs (Intel Xeon), summing to 8.9 min.", "r²SCAN+rVV10+SOC single point with band energies, 2 runs (28 atoms, 8 k-points): 66 s (bands at 10 k-points) and 1.7 min (with a search for the band edges over many further k-points) on 16 vCPUs (Intel Xeon).", "Together these used 5.1 vCPU-hours."]}}